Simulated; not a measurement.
{"formula": "CaTeO3", "space_group": "P2_1", "property": "Raman spectrum", "method": {"name": "harmonic modes at Γ, from force constants, Born charges and Raman tensors by perturbation theory in r²SCAN, with Placzek's formula for a powder's areas at 532 nm and 300 K, off resonance", "program": "The DFT code, with our own scripts for the modes, their symmetries and their areas", "known_error": "In our tests on 40 insulators, half of 110 measured Raman lines were met within 1.4%, and nine in ten within 7%; the line of largest area was the one that is measured strongest in 8 of 10 crystals (whose spectra we took from memory), and no efficiency was set against a measured one."}, "notes": ["Strongest means of largest area. Widths aren't calculated, and a narrow line may stand taller.", "Only a few kinds of bond are examined in naming a mode's motion, so it may also stretch others.", "Polar modes are given at their transverse frequencies, with only the Raman area that is scattered within about 15 cm⁻¹ of those. Their longitudinal and oblique waves scatter at other frequencies, and are left out of the lines, the total and the shares.", "Stability away from Γ wasn't calculated.", "The values leave out spin–orbit coupling.", "The remaining notes are on the crystal's structure and ground state.", "A real form can lie above another if it is made at high pressure or temperature. DFT can also misrank two forms, as r²SCAN puts rutile above anatase, and hcp Co above bcc.", "The gap in r²SCAN is typically 20 to 30% too narrow, by our tests."], "caution": "The crystal's structure or ground state is in some doubt; see the notes after the results.", "structure": {"cell": {"a": 8.517, "b": 5.684, "c": 11.34, "beta": 110.09}, "sites": [["Ca", "2a", 0.0021, 0, 0.132], ["Ca", "2a", 0.0216, 0.9279, 0.6171], ["Ca", "2a", 0.297, 0.9829, 0.9474], ["Te", "2a", 0.2542, 0.4926, 0.1704], ["Te", "2a", 0.3069, 0.9059, 0.4728], ["Te", "2a", 0.3304, 0.4217, 0.7529], ["O", "2a", 0.0749, 0.395, 0.217], ["O", "2a", 0.1527, 0.2334, 0.7575], ["O", "2a", 0.1531, 0.726, 0.0513], ["O", "2a", 0.1719, 0.1454, 0.4952], ["O", "2a", 0.1821, 0.6733, 0.5157], ["O", "2a", 0.2061, 0.2572, 0.0474], ["O", "2a", 0.2372, 0.6952, 0.7944], ["O", "2a", 0.2397, 0.8764, 0.2997], ["O", "2a", 0.4701, 0.3127, 0.9104]], "relaxed_in": "r²SCAN", "starting_structure": "a calculated one from the Materials Project"}, "values": {"lines_allowed_by_symmetry": 87, "strongest_line_cm-1": 803, "strongest_line_percent_of_area": 19, "strongest_line_efficiency_1e-9_per_cm_per_sr": 160, "total_efficiency_1e-9_per_cm_per_sr": 850, "lines": [{"frequency_cm-1": 48, "symmetry": "B", "area_percent_of_strongest": null, "kinetic_energy_and_motion": "Te 63%, O 25%; shifts TeO₃ groups"}, {"frequency_cm-1": 59, "symmetry": "A", "area_percent_of_strongest": 3, "kinetic_energy_and_motion": "Te 64%, O 26%; shifts TeO₃ groups"}, {"frequency_cm-1": 62, "symmetry": "A", "area_percent_of_strongest": 7, "kinetic_energy_and_motion": "Te 61%, O 28%; shifts TeO₃ groups"}, {"frequency_cm-1": 62, "symmetry": "B", "area_percent_of_strongest": 9, "kinetic_energy_and_motion": "Te 68%, O 27%; shifts TeO₃ groups"}, {"frequency_cm-1": 68, "symmetry": "B", "area_percent_of_strongest": 1, "kinetic_energy_and_motion": "Te 48%, O 35%, Ca 17%; shifts TeO₃ groups"}, {"frequency_cm-1": 69, "symmetry": "A", "area_percent_of_strongest": 6, "kinetic_energy_and_motion": "Te 51%, O 40%; shifts TeO₃ groups"}, {"frequency_cm-1": 78, "symmetry": "A", "area_percent_of_strongest": 4, "kinetic_energy_and_motion": "Te 63%, O 33%; shifts TeO₃ groups"}, {"frequency_cm-1": 80, "symmetry": "B", "area_percent_of_strongest": 1, "kinetic_energy_and_motion": "Te 68%, O 27%; shifts TeO₃ groups"}, {"frequency_cm-1": 83, "symmetry": "B", "area_percent_of_strongest": 6, "kinetic_energy_and_motion": "Te 50%, O 25%, Ca 25%; shifts TeO₃ groups"}, {"frequency_cm-1": 83, "symmetry": "A", "area_percent_of_strongest": 10, "kinetic_energy_and_motion": "Te 50%, O 42%; shifts TeO₃ groups"}, {"frequency_cm-1": 93, "symmetry": "A", "area_percent_of_strongest": 2, "kinetic_energy_and_motion": "Te 61%, O 27%; shifts TeO₃ groups"}, {"frequency_cm-1": 104, "symmetry": "B", "area_percent_of_strongest": 4, "kinetic_energy_and_motion": "Te 49%, O 41%"}, {"frequency_cm-1": 105, "symmetry": "A", "area_percent_of_strongest": 1, "kinetic_energy_and_motion": "O 53%, Te 42%"}, {"frequency_cm-1": 108, "symmetry": "A", "area_percent_of_strongest": 11, "kinetic_energy_and_motion": "Te 54%, O 37%; shifts TeO₃ groups"}, {"frequency_cm-1": 111, "symmetry": "B", "area_percent_of_strongest": "<1", "kinetic_energy_and_motion": "Te 60%, O 31%; shifts TeO₃ groups"}, {"frequency_cm-1": 113, "symmetry": "B", "area_percent_of_strongest": 1, "kinetic_energy_and_motion": "O 56%, Te 31%"}, {"frequency_cm-1": 119, "symmetry": "A", "area_percent_of_strongest": 13, "kinetic_energy_and_motion": "Te 59%, O 31%; shifts TeO₃ groups"}, {"frequency_cm-1": 121, "symmetry": "B", "area_percent_of_strongest": 5, "kinetic_energy_and_motion": "Te 61%, O 33%; shifts TeO₃ groups"}, {"frequency_cm-1": 130, "symmetry": "A", "area_percent_of_strongest": 16, "kinetic_energy_and_motion": "O 42%, Te 34%, Ca 24%"}, {"frequency_cm-1": 138, "symmetry": "A", "area_percent_of_strongest": 2, "kinetic_energy_and_motion": "O 59%, Te 22%, Ca 19%"}, {"frequency_cm-1": 139, "symmetry": "B", "area_percent_of_strongest": 6, "kinetic_energy_and_motion": "O 70%, Ca 25%; turns TeO₃ groups"}, {"frequency_cm-1": 142, "symmetry": "B", "area_percent_of_strongest": 3, "kinetic_energy_and_motion": "O 44%, Ca 37%, Te 19%"}, {"frequency_cm-1": 149, "symmetry": "B", "area_percent_of_strongest": 3, "kinetic_energy_and_motion": "O 66%, Ca 22%; turns TeO₃ groups"}, {"frequency_cm-1": 151, "symmetry": "A", "area_percent_of_strongest": 3, "kinetic_energy_and_motion": "O 44%, Ca 38%, Te 18%"}, {"frequency_cm-1": 161, "symmetry": "A", "area_percent_of_strongest": 3, "kinetic_energy_and_motion": "Ca 59%, O 34%"}, {"frequency_cm-1": 171, "symmetry": "B", "area_percent_of_strongest": 3, "kinetic_energy_and_motion": "O 78%; turns TeO₃ groups"}, {"frequency_cm-1": 173, "symmetry": "A", "area_percent_of_strongest": 3, "kinetic_energy_and_motion": "O 52%, Ca 34%"}, {"frequency_cm-1": 175, "symmetry": "A", "area_percent_of_strongest": 1, "kinetic_energy_and_motion": "O 56%, Ca 29%; turns TeO₃ groups"}, {"frequency_cm-1": 179, "symmetry": "B", "area_percent_of_strongest": 1, "kinetic_energy_and_motion": "Ca 64%, O 26%"}, {"frequency_cm-1": 180, "symmetry": "A", "area_percent_of_strongest": 4, "kinetic_energy_and_motion": "O 58%, Ca 26%, Te 16%; turns TeO₃ groups"}, {"frequency_cm-1": 183, "symmetry": "B", "area_percent_of_strongest": "<1", "kinetic_energy_and_motion": "O 51%, Ca 40%"}, {"frequency_cm-1": 193, "symmetry": "A", "area_percent_of_strongest": 2, "kinetic_energy_and_motion": "O 56%, Ca 34%"}, {"frequency_cm-1": 200, "symmetry": "A", "area_percent_of_strongest": 1, "kinetic_energy_and_motion": "O 52%, Ca 40%"}, {"frequency_cm-1": 209, "symmetry": "B", "area_percent_of_strongest": "<1", "kinetic_energy_and_motion": "O 56%, Ca 39%"}, {"frequency_cm-1": 209, "symmetry": "B", "area_percent_of_strongest": "<1", "kinetic_energy_and_motion": "O 66%, Ca 23%; turns TeO₃ groups"}, {"frequency_cm-1": 214, "symmetry": "A", "area_percent_of_strongest": 3, "kinetic_energy_and_motion": "Ca 57%, O 35%"}, {"frequency_cm-1": 215, "symmetry": "A", "area_percent_of_strongest": 3, "kinetic_energy_and_motion": "O 53%, Ca 38%"}, {"frequency_cm-1": 217, "symmetry": "A", "area_percent_of_strongest": 1, "kinetic_energy_and_motion": "Ca 55%, O 38%"}, {"frequency_cm-1": 219, "symmetry": "B", "area_percent_of_strongest": 1, "kinetic_energy_and_motion": "Ca 71%, O 25%"}, {"frequency_cm-1": 228, "symmetry": "A", "area_percent_of_strongest": 1, "kinetic_energy_and_motion": "Ca 81%, O 15%"}, {"frequency_cm-1": 228, "symmetry": "B", "area_percent_of_strongest": 2, "kinetic_energy_and_motion": "O 49%, Ca 41%"}, {"frequency_cm-1": 238, "symmetry": "A", "area_percent_of_strongest": 2, "kinetic_energy_and_motion": "Ca 61%, O 30%"}, {"frequency_cm-1": 240, "symmetry": "B", "area_percent_of_strongest": "<1", "kinetic_energy_and_motion": "Ca 71%, O 20%"}, {"frequency_cm-1": 256, "symmetry": "B", "area_percent_of_strongest": 1, "kinetic_energy_and_motion": "O 64%, Ca 31%; turns TeO₃ groups"}, {"frequency_cm-1": 258, "symmetry": "B", "area_percent_of_strongest": 2, "kinetic_energy_and_motion": "O 56%, Ca 36%"}, {"frequency_cm-1": 260, "symmetry": "A", "area_percent_of_strongest": 1, "kinetic_energy_and_motion": "Ca 64%, O 29%"}, {"frequency_cm-1": 274, "symmetry": "B", "area_percent_of_strongest": 4, "kinetic_energy_and_motion": "Ca 64%, O 31%"}, {"frequency_cm-1": 274, "symmetry": "A", "area_percent_of_strongest": 7, "kinetic_energy_and_motion": "O 55%, Ca 42%"}, {"frequency_cm-1": 280, "symmetry": "B", "area_percent_of_strongest": 2, "kinetic_energy_and_motion": "Ca 76%"}, {"frequency_cm-1": 291, "symmetry": "A", "area_percent_of_strongest": 7, "kinetic_energy_and_motion": "O 55%, Ca 39%"}, {"frequency_cm-1": 298, "symmetry": "B", "area_percent_of_strongest": 3, "kinetic_energy_and_motion": "Ca 48%, O 47%"}, {"frequency_cm-1": 307, "symmetry": "B", "area_percent_of_strongest": 7, "kinetic_energy_and_motion": "O 88%; bends TeO₃ groups"}, {"frequency_cm-1": 308, "symmetry": "A", "area_percent_of_strongest": 4, "kinetic_energy_and_motion": "O 75%, Ca 22%; bends TeO₃ groups"}, {"frequency_cm-1": 329, "symmetry": "B", "area_percent_of_strongest": 6, "kinetic_energy_and_motion": "O 82%; bends TeO₃ groups"}, {"frequency_cm-1": 333, "symmetry": "A", "area_percent_of_strongest": 3, "kinetic_energy_and_motion": "O 88%; bends TeO₃ groups"}, {"frequency_cm-1": 342, "symmetry": "A", "area_percent_of_strongest": 5, "kinetic_energy_and_motion": "O 88%; bends TeO₃ groups"}, {"frequency_cm-1": 350, "symmetry": "B", "area_percent_of_strongest": 2, "kinetic_energy_and_motion": "O 87%; bends TeO₃ groups"}, {"frequency_cm-1": 353, "symmetry": "B", "area_percent_of_strongest": 2, "kinetic_energy_and_motion": "O 88%; bends TeO₃ groups"}, {"frequency_cm-1": 356, "symmetry": "A", "area_percent_of_strongest": 1, "kinetic_energy_and_motion": "O 95%; bends TeO₃ groups"}, {"frequency_cm-1": 373, "symmetry": "B", "area_percent_of_strongest": 2, "kinetic_energy_and_motion": "O 88%; bends TeO₃ groups"}, {"frequency_cm-1": 374, "symmetry": "A", "area_percent_of_strongest": 5, "kinetic_energy_and_motion": "O 92%; bends TeO₃ groups"}, {"frequency_cm-1": 383, "symmetry": "A", "area_percent_of_strongest": 8, "kinetic_energy_and_motion": "O 87%; bends TeO₃ groups"}, {"frequency_cm-1": 390, "symmetry": "B", "area_percent_of_strongest": 3, "kinetic_energy_and_motion": "O 84%; bends TeO₃ groups"}, {"frequency_cm-1": 393, "symmetry": "A", "area_percent_of_strongest": 4, "kinetic_energy_and_motion": "O 91%; bends TeO₃ groups"}, {"frequency_cm-1": 409, "symmetry": "B", "area_percent_of_strongest": 3, "kinetic_energy_and_motion": "O 83%; bends TeO₃ groups"}, {"frequency_cm-1": 418, "symmetry": "A", "area_percent_of_strongest": 4, "kinetic_energy_and_motion": "O 86%; bends TeO₃ groups"}, {"frequency_cm-1": 422, "symmetry": "B", "area_percent_of_strongest": 2, "kinetic_energy_and_motion": "O 91%; bends TeO₃ groups"}, {"frequency_cm-1": 440, "symmetry": "B", "area_percent_of_strongest": "<1", "kinetic_energy_and_motion": "O 89%; bends TeO₃ groups"}, {"frequency_cm-1": 447, "symmetry": "A", "area_percent_of_strongest": 8, "kinetic_energy_and_motion": "O 83%; bends TeO₃ groups"}, {"frequency_cm-1": 678, "symmetry": "A", "area_percent_of_strongest": 5, "kinetic_energy_and_motion": "O 90%; stretches Te–O antisymmetrically"}, {"frequency_cm-1": 685, "symmetry": "B", "area_percent_of_strongest": 7, "kinetic_energy_and_motion": "O 89%; stretches Te–O antisymmetrically"}, {"frequency_cm-1": 689, "symmetry": "B", "area_percent_of_strongest": 3, "kinetic_energy_and_motion": "O 90%; stretches Te–O antisymmetrically"}, {"frequency_cm-1": 690, "symmetry": "A", "area_percent_of_strongest": 3, "kinetic_energy_and_motion": "O 89%; stretches Te–O antisymmetrically"}, {"frequency_cm-1": 698, "symmetry": "B", "area_percent_of_strongest": 5, "kinetic_energy_and_motion": "O 90%; stretches Te–O antisymmetrically"}, {"frequency_cm-1": 698, "symmetry": "A", "area_percent_of_strongest": 3, "kinetic_energy_and_motion": "O 90%; stretches Te–O antisymmetrically"}, {"frequency_cm-1": 700, "symmetry": "A", "area_percent_of_strongest": 2, "kinetic_energy_and_motion": "O 88%; stretches Te–O antisymmetrically"}, {"frequency_cm-1": 714, "symmetry": "B", "area_percent_of_strongest": 14, "kinetic_energy_and_motion": "O 89%; stretches Te–O antisymmetrically"}, {"frequency_cm-1": 731, "symmetry": "B", "area_percent_of_strongest": 4, "kinetic_energy_and_motion": "O 90%; stretches Te–O antisymmetrically"}, {"frequency_cm-1": 732, "symmetry": "A", "area_percent_of_strongest": 5, "kinetic_energy_and_motion": "O 89%; stretches Te–O antisymmetrically"}, {"frequency_cm-1": 751, "symmetry": "B", "area_percent_of_strongest": 4, "kinetic_energy_and_motion": "O 90%; stretches Te–O"}, {"frequency_cm-1": 754, "symmetry": "A", "area_percent_of_strongest": 8, "kinetic_energy_and_motion": "O 91%; stretches Te–O"}, {"frequency_cm-1": 770, "symmetry": "B", "area_percent_of_strongest": 3, "kinetic_energy_and_motion": "O 93%; stretches Te–O"}, {"frequency_cm-1": 773, "symmetry": "A", "area_percent_of_strongest": 62, "kinetic_energy_and_motion": "O 91%; stretches Te–O"}, {"frequency_cm-1": 785, "symmetry": "B", "area_percent_of_strongest": 5, "kinetic_energy_and_motion": "O 93%; stretches Te–O symmetrically"}, {"frequency_cm-1": 793, "symmetry": "A", "area_percent_of_strongest": 12, "kinetic_energy_and_motion": "O 93%; stretches Te–O symmetrically"}, {"frequency_cm-1": 799, "symmetry": "B", "area_percent_of_strongest": 20, "kinetic_energy_and_motion": "O 93%; stretches Te–O"}, {"frequency_cm-1": 803, "symmetry": "A", "area_percent_of_strongest": 100, "kinetic_energy_and_motion": "O 92%; stretches Te–O symmetrically"}], "optical_modes_by_where_symmetry_allows_them": {"Raman and infrared": "44A + 43B"}, "mean_electronic_permittivity": 3.28}, "ground_state": {"method": "r²SCAN", "program": "dft", "energy_above_hull_meV_per_atom": 16, "magnetic_order": "none"}, "notes_on_the_results": {"notes": ["Its lines under 50 cm⁻¹ aren't counted among the strongest, in the shares or in the efficiencies. They lie close to the laser's own line, and their areas go nearly as the inverse square of an unsure frequency. As calculated, and in percent of the strongest line above 50 cm⁻¹, the area is 8 at 48 cm⁻¹.", "In the vibration at 803 cm⁻¹, with the largest move of an atom taken as 0.1 Å, the first-order changes of length include 0.00 to +0.11 Å for Te–O (1.85 to 1.88 Å long, and changing most at 1.85) and −0.09 to 0.00 Å for Ca–O (2.22 to 2.60 Å long, and changing most at 2.34).", "For the three strongest lines above 50 cm⁻¹, the sites with at least 15% of the kinetic energy are: O4 (38%) and O5 (22%) in the A line at 803 cm⁻¹; O9 (28%), O7 (21%), O8 (18%) and O2 (18%) in the A line at 773 cm⁻¹; O6 (43%), O8 (18%) and O1 (17%) in the B line at 799 cm⁻¹. An element's sites are numbered in the structure's order.", "The remaining notes are on the crystal's structure and ground state.", "The crystal lies 16 meV per atom above another structure of this formula, in space group P4_3."]}, "run_times": {"this_property": ["r²SCAN DFPT Γ-point phonons, permittivity and Born charges with their ground state (30 atoms, 24 k-points, further k-points of its own for the field's response): 2.1 min on 16 vCPUs (AMD EPYC).", "r²SCAN DFPT Raman tensors and χ⁽²⁾ with their ground state (30 atoms, 12 k-points, 24-point k-mesh for the density and further k-points of its own for the field's response): 4.4 min on 16 vCPUs (Intel Xeon).", "Together these used 1.7 vCPU-hours."]}}